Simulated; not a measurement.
{"formula": "HfVIr", "space_group": "Imma", "property": "Mössbauer parameters", "of": {"nucleus": "193Ir"}, "method": {"name": "r²SCAN", "program": "dft", "known_error": "These runs use's own PAW data, which differ from the ground state's."}, "notes": ["Spin–orbit coupling is left out, which can move the gradients at and beside Hf and Ir. In our tests it moved some heavy elements' by next to nothing, and Bi's in Bi₂Se₃ by over half."], "values": {"sites": {"Ir": {"isomer_shift_mm_per_s": 1.69, "quadrupole_splitting_mm_per_s": -1.88, "Vzz_1e21_V_per_m2": -11.1, "asymmetry": 0.76, "Vzz_axis": "towards a neighbouring Ir"}}}, "structure": {"cell": {"a": 4.951, "b": 5.421, "c": 7.206}, "sites": [["Hf", "4e", 0, 0.25, 0.6221], ["V", "4c", 0.25, 0.25, 0.25], ["Ir", "4a", 0, 0, 0]], "relaxed_in": "r²SCAN", "starting_structure": "a calculated one, made by putting other elements into a structure from the Materials Project or the Crystallography Open Database and relaxing it with the learned potential PET-OMat"}, "ground_state": {"method": "r²SCAN", "program": "dft", "energy_above_hull_meV_per_atom": 0, "magnetic_order": "none"}, "notes_on_the_results": {"notes": ["The parameters are for atoms at rest. Velocities are for the γ ray of 73 keV. The splitting has the sign of eQVzz, for the ground level's tabulated quadrupole moment Q of +751 mb (Stone, IAEA, INDC(NDS)-0833, 2021).", "By Löwdin's projections in the DFT code, Ir's d orbitals hold 7.90 electrons, and dxy + dx²−y² − (dxz + dyz)/2 − dz² is +0.06, with z along the axis of Vzz. These counts move charge from anions to cations, so they compare only between sites with like neighbours, and to about 0.03 electron. A positive imbalance makes Vzz more positive, but uneven p orbitals, which aren't counted, often outweigh it.", "The isomer shift is against Ir metal, from the density at the nucleus by a straight line that is fitted to the measured shifts of 7 sites. So few sites make the known error itself unsure, and five of them are complex ions, which we calculated in salts of our own choice."]}, "run_times": {"this_property": ["r²SCAN single point with electric field gradients (6 atoms, 4,320 k-points): 4.6 min on 4 vCPUs (Intel Xeon).", "r²SCAN single point with electric field gradients on a coarser k-mesh as a check (6 atoms, 1,944 k-points): 2.4 min on 4 vCPUs (Intel Xeon).", "r²SCAN single point (6 atoms, 10×10×10 k-mesh): 35 s on 4 vCPUs (AMD EPYC).", "Together these used 30 vCPU-minutes."]}}